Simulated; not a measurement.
{"formula": "Ta3Zn2N", "space_group": "P4_132", "property": "electric field gradients and quadrupole couplings", "method": {"name": "r²SCAN", "program": "dft", "known_error": "In our tests on 74 crystals, 83 quadrupole couplings of various elements lay typically 10% from the measured ones, and within 25% four times in five, though small ones can be far off."}, "notes": ["The gradients are for atoms at rest. Vzz is the tensor's principal value of largest size. A coupling is the size of eQVzz/h, for the isotope's tabulated quadrupole moment Q (Stone, IAEA, INDC(NDS)-0833, 2021).", "Spin–orbit coupling is left out, which can move the gradients at and beside Ta. In our tests it moved some heavy elements' by next to nothing, and Bi's in Bi₂Se₃ by over half."], "caution": "Some of these results are doubtful; see the notes after them.", "values": {"sites": {"Ta": {"Vzz_1e21_V_per_m2": 32.3, "asymmetry": 0.23, "isotope": "181Ta", "quadrupole_coupling_size_MHz": 2479, "highest_NQR_line_MHz": 528}, "Zn": {"Vzz_1e21_V_per_m2": -3.06, "asymmetry": 0.0, "isotope": "67Zn", "quadrupole_coupling_size_MHz": 9.01, "highest_NQR_line_MHz": 2.7}, "N": {"Vzz_1e21_V_per_m2": -0.26, "asymmetry": 0.0, "Vzz_axis": "along ⟨111⟩", "isotope": "14N", "quadrupole_coupling_size_MHz": 0.129, "highest_NQR_line_MHz": 0.097}}}, "structure": {"cell": {"a": 6.949}, "sites": [["Ta", "12d", 0.125, 0.2068, 0.4568], ["Zn", "8c", 0.0713, 0.0713, 0.0713], ["N", "4a", 0.375, 0.375, 0.375]], "relaxed_in": "r²SCAN", "starting_structure": "a calculated one from the Alexandria database"}, "ground_state": {"method": "r²SCAN", "program": "dft", "energy_above_hull_meV_per_atom": 14, "magnetic_order": "none"}, "notes_on_the_results": {"notes": ["Among the atoms of N, Vzz lies along 4 different directions.", "By Löwdin's projections, N's p orbital along the axis of Vzz holds 1.40 electrons, and the two across it 1.40 each on average. These counts move charge from anions to cations, so they compare only between sites with like neighbours, and to about 0.03 electron. In our tests an imbalance of under 0.2 electron followed the gradient poorly.", "At Ta and Zn, a coarser mesh of k-points may change the gradient by up to a quarter, or by 0.04 × 10²¹ V/m² where it is small."]}, "run_times": {"this_property": ["r²SCAN single point with electric field gradients (24 atoms, 9×9×9 k-mesh): 23 s on 16 vCPUs (AMD EPYC).", "r²SCAN single point with electric field gradients (24 atoms, 256 k-points): 35 s on 4 vCPUs (AMD EPYC).", "r²SCAN single point (24 atoms, 256 k-points): 53 s on 4 vCPUs (AMD EPYC).", "Together these used 12 vCPU-minutes."]}}